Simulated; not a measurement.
{"formula": "BiScS3", "space_group": "R3c", "property": "phonon spectrum", "method": {"name": "harmonic phonons by finite displacements in r²SCAN", "program": "The DFT code for the forces and phonopy 4.13 for the interpolation, with our own scripts for the force constants and sums", "known_error": "In our tests of r²SCAN on insulators without moments, the highest optical frequency at Γ, without any longitudinal shift, was typically 1.3% from the measured one (91 crystals) and the entropy at 298 K 1.2% (62), with nine in ten within about 6 and 4%, but one soft polar mode was 30% too low."}, "notes": ["The force constants are from frozen waves at 4 distinct wavevectors, on a superlattice that is at least 13 Å across.", "The LO–TO splitting is from Born charges and ε∞ found by perturbation theory with r²SCAN.", "The optical frequencies at Γ are without the shift of the longitudinal modes.", "The sums over the modes are given whether or not the crystal survives to each temperature, and leave out anharmonicity and thermal expansion.", "An instability between the calculated wavevectors could be missed, as could a weak one to a uniform strain.", "The Debye temperature is that of a Debye spectrum with the same mean frequency, and can lie far from the usual one, which rests on the sound waves.", "The dispersion's lines are in the reciprocal axes of the conventional cell, and run from Γ up to the wave that doubles the primitive cell. A point with * is interpolated, which is least sure for the lowest branches, and can make a real mode imaginary. At ζ = 0 the longitudinal modes have their shift for that direction.", "Wavevectors q are in the reciprocal axes of the conventional cell.", "The vibrations are calculated without spin–orbit coupling, which can shift them with such heavy atoms.", "The remaining notes are on the crystal's structure and ground state.", "Without spin–orbit coupling, the gap in r²SCAN of a compound of Pb, Bi or Po can be far wider than the real one, as it is in PbTe and Bi₂Te₃.", "With spin–orbit coupling a gap in r²SCAN is usually too narrow, so it needn't be nearer the real one than the gap without."], "structure": {"cell": {"a": 6.83, "c": 17.834}, "sites": [["Bi", "6a", 0, 0, 0], ["Sc", "6a", 0, 0, 0.1996], ["S", "18b", 0.0614, 0.3481, 0.2727]], "relaxed_in": "r²SCAN", "starting_structure": "a calculated one, made by putting other elements into a structure from the Materials Project or the Crystallography Open Database and relaxing it with the learned potential PET-OMat"}, "values": {"has_imaginary_modes": false, "highest_frequency_cm-1": 354, "optical_frequencies_at_gamma_cm-1": [50, 50, 69, 97, 110, 110, 140, 140, 162, 162, 168, 168, 173, 182, 182, 235, 235, 235, 244, 244, 271, 271, 281, 281, 281, 285, 341], "highest_longitudinal_frequency_at_gamma_cm-1": 354, "frequencies_at_zone_boundary_cm-1": {"q = (0, 1/2, 1)": [38, 44, 46, 52, 68, 83, 97, 106, 120, 134, 144, 148, 156, 159, 164, 170, 182, 200, 223, 230, 247, 252, 263, 266, 277, 278, 290, 291, 323, 328], "q = (1/2, 0, 1/2)": [45, 45, 55, 55, 60, 60, 127, 127, 137, 137, 156, 156, 170, 170, 182, 182, 190, 190, 220, 220, 227, 227, 253, 253, 280, 280, 293, 293, 344, 344], "q = (0, 0, 3/2)": [52, 52, 52, 52, 63, 63, 138, 138, 138, 138, 150, 150, 170, 170, 181, 181, 181, 181, 227, 227, 227, 227, 270, 270, 278, 278, 278, 278, 350, 350]}, "dispersion_cm-1": {"(ζ, 0, 0)": {"ζ = 0": [0, 0, 0, 50, 60, 69, 97, 110, 112, 140, 144, 162, 162, 168, 173, 177, 182, 216, 235, 235, 237, 244, 252, 271, 276, 281, 281, 285, 341, 354], "ζ = 3/4*": [43, 47, 53, 59, 64, 64, 106, 133, 138, 146, 147, 152, 159, 171, 176, 177, 190, 201, 202, 222, 229, 245, 260, 262, 276, 281, 287, 294, 339, 343], "ζ = 3/2": [38, 44, 46, 52, 68, 83, 97, 106, 120, 134, 144, 148, 156, 159, 164, 170, 182, 200, 223, 230, 247, 252, 263, 266, 277, 278, 290, 291, 323, 328]}, "(ζ, ζ, 0)": {"ζ = 0": [0, 0, 0, 50, 60, 69, 97, 110, 112, 140, 144, 162, 162, 168, 173, 177, 182, 216, 235, 235, 237, 244, 252, 271, 276, 281, 281, 285, 341, 354], "ζ = 1/3*": [43, 48, 52, 54, 60, 66, 113, 123, 136, 142, 145, 153, 161, 163, 175, 180, 188, 200, 204, 220, 237, 241, 254, 256, 278, 280, 294, 298, 331, 337], "ζ = 1/2": [38, 44, 46, 52, 68, 83, 97, 106, 120, 134, 144, 148, 156, 159, 164, 170, 182, 200, 223, 230, 247, 252, 263, 266, 277, 278, 290, 291, 323, 328]}, "(0, 0, ζ)": {"ζ = 0": [0, 0, 0, 50, 50, 69, 110, 110, 110, 140, 140, 162, 164, 168, 168, 182, 182, 235, 235, 235, 237, 244, 244, 271, 271, 281, 281, 285, 341, 353], "ζ = 3/4*": [32, 32, 52, 58, 58, 68, 117, 117, 123, 148, 148, 157, 158, 165, 165, 185, 185, 211, 224, 224, 242, 242, 249, 275, 275, 280, 280, 283, 346, 352], "ζ = 3/2": [52, 52, 52, 52, 63, 63, 138, 138, 138, 138, 150, 150, 170, 170, 181, 181, 181, 181, 227, 227, 227, 227, 270, 270, 278, 278, 278, 278, 350, 350]}}, "density_of_states": {"bin_width_cm-1": 20, "percent_of_modes": [0, 2, 12, 6, 0, 4, 7, 10, 9, 7, 6, 6, 7, 8, 8, 0, 4, 3]}, "mean_frequency_cm-1": 181, "mean_frequency_by_element_cm-1": {"Bi": 72, "Sc": 197, "S": 212}, "debye_temperature_of_the_mean_frequency_K": 348, "widest_gap_cm-1": 25, "branch_groups": [{"branches": 6, "range_cm-1": [0, 83], "kinetic_energy_percent": {"Bi": 82, "S": 12}}, {"branches": 22, "range_cm-1": [97, 298], "kinetic_energy_percent": {"S": 71, "Sc": 24}}, {"branches": 2, "range_cm-1": [323, 354], "kinetic_energy_percent": {"S": 82, "Sc": 16}}], "zero_point_energy_meV_per_atom": 33.7, "vibrational_free_energy_meV_per_atom": {"50 K": 33, "100 K": 29, "200 K": 10, "298 K": -20, "600 K": -153, "1000 K": -388}, "vibrational_entropy_J_per_K_mol_atoms": {"50 K": 4.3, "100 K": 11.7, "200 K": 24.4, "298 K": 33.2, "600 K": 50.0, "1000 K": 62.6}, "isochoric_heat_capacity_J_per_K_mol_atoms": {"50 K": 6.9, "100 K": 14.7, "200 K": 21.2, "298 K": 23.1, "600 K": 24.5, "1000 K": 24.8}, "isochoric_specific_heat_at_298_K_J_per_g_K": 0.33, "mean_on_site_force_constant_N_per_m": {"Bi": 92, "Sc": 116, "S": 95}, "rms_displacement_along_one_axis_at_298_K_Å": {"Bi": 0.111, "Sc": 0.097, "S": 0.104}, "rms_displacement_along_one_axis_at_0_K_Å": {"Bi": 0.038, "Sc": 0.048, "S": 0.055}, "rms_displacement_by_axis_at_298_K_Å": {"Bi": {"c": 0.108, "perpendicular to c": 0.112}, "Sc": {"c": 0.099, "perpendicular to c": 0.095}, "S": {"c": 0.11, "perpendicular to c": 0.101}}}, "ground_state": {"method": "r²SCAN", "program": "dft", "energy_above_hull_meV_per_atom": 38, "magnetic_order": "none"}, "notes_on_the_results": {"notes": ["The zone's boundary is listed only where a wave doubles the cell. The softest mode there has 96% of its kinetic energy on Bi, and moves the atoms mostly perpendicular to c. Bi moves furthest."]}, "run_times": {"this_property": ["r²SCAN single point, 11 runs (10 atoms, 128 k-points): 22 to 44 s each on 4 vCPUs (AMD EPYC), summing to 6.8 min.", "r²SCAN single point, 35 runs (20 atoms, 64 k-points): 16 to 32 s each on 16 vCPUs (AMD EPYC), summing to 13 min.", "r²SCAN DFPT permittivity and Born charges with their ground state (10 atoms, 4×4×4 k-mesh, further k-points of its own for the field's response): 18 s on 16 vCPUs (AMD EPYC).", "phonopy, phonon spectrum and thermal properties from given force constants (10 atoms): 2 s on 4 vCPUs (AMD EPYC).", "phonopy, phonon density of states from given force constants (10 atoms): 2 s on 4 vCPUs (AMD EPYC).", "phonopy, phonon dispersion from given force constants (10 atoms): 2 s on 4 vCPUs (AMD EPYC).", "Together these used 4.1 vCPU-hours."]}}